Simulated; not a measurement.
{"property": "formation energy and charge levels of a defect in a 2D semiconductor or insulator", "host": "monolayer MoTe₂ (2H)", "formula": "MoTe2", "defect": "Cr on a site of Mo beside an adatom of H", "symbol": "Cr_Mo–H_ad", "series": ["Atoms on a site of Mo, beside an adatom of H, in monolayer MoTe₂, with what is put in changing", "Monolayers with Cr on the site of a cation beside H as an adatom, with the host changing"], "method": "Plane-wave PAW DFT in our DFT code, on a free-standing monolayer that repeats only in its plane, with no symmetry and no vibrations. r²SCAN+rVV10 made 145 rough relaxations in a cell of 36 sites at one k-point, from different sites, remade bonds, random moves and net spins, and from the lowest neutral shapes among 120 relaxations in the learned potential PET-MAD and in another. r²SCAN+rVV10 relaxed the lowest few at each charge in the main cell of 108 sites at Γ, and HSE06, which has no dispersion here, relaxed the lowest few of those, and each charge's shape at the next. r²SCAN+rVV10 also tried HSE06's lowest. rev-vdW-DF2 relaxed only r²SCAN+rVV10's lowest, or failing that HSE06's. Each of these three functionals has its own lattice, which is held. Forces were brought under 0.025 eV/Å. The charges from −2 to +2 were tried. The screened hybrid is a single point on HSE06's structure. It is r²SCAN with a share of exact exchange that follows the sheet's calculated screening, from 5% at short range to 100% at long range. Spin–orbit coupling is only in the values that name it, which are single points with any moment along the normal. Each listed charge's lowest state in the main cell was tested by our DFT code's search for lower electronic states. A charged cell is corrected to a lone defect by our own form of the dielectric-slab correction (after Komsa and others, Phys. Rev. X 4, 031044), with r²SCAN+rVV10's static polarisabilities and the far atoms' potentials.", "lab_check_and_known_error": "This kind missed its lab check for levels, sites and ionisation energies, and passed it for the type of doping. The levels were measured by tunnelling in Mo and W dichalcogenides on substrates, while these sheets are free, and are themselves uncertain by 0.1 to 0.35 eV. With spin–orbit shifts added, HSE06's one-electron levels missed 21 measured depths by 0.30 eV on average (14% of the gap, against a mark of 10%), mostly by being shallower, and ordered 87% of clearly different pairs rightly. Its charge transition levels missed 12 by 0.29 eV (15%), the screened hybrid's by 0.27 (14%), and both ordered only 55% rightly. HSE06 had the measured type of doping in 24 of 26 cases, and the site, shape or spin in 10 of 14, some of them measured on thicker crystals, and two hosts' ionisation energies missed by 3% on average. Before doubtful measurements were set aside those were 25 of 29, 10 of 15 and, for three hosts, 6%. No formation energy was checked against a measurement. In r²SCAN+rVV10, and mostly in Mo and W dichalcogenides, a cell about twice as large moved formation energies and levels by 0.02 eV on average (under 1% of the mean energy or gap), though a shallow carrier's can move by 0.2. In that functional VASP repeated 49 formation energies to 0.02 eV on average (0.7% of their mean size), and 99 levels to under 0.01 eV (0.3% of the gap). In 59 cases from across this kind, a search with three times the starts found an HSE06 state that was over 0.1 eV lower (4% of a typical gap) at 10 of 195 charges, by up to 0.85 eV, though at none in a Mo or W dichalcogenide.", "definitions": "A defect counts as named while its guests stay near their sites and no other atom leaves its own by most of a bond. Other defects of the same atoms, such as swaps, weren't searched in full. Charge transition levels are thermodynamic, between the lowest shapes and spins found at each charge, and include the weakly screened energy of charging a sheet in vacuum. Of the band gaps, only the screened hybrid's and G₀W₀'s have that energy too, so a level just beyond another method's edge (a negative depth) can be inside a free sheet's gap. The screened hybrid's depths can be a few tenths of an eV too large, as its gap is mostly wider than G₀W₀'s and lacks spin–orbit coupling. A substrate or a dielectric would narrow the gap, and make donors and acceptors shallower. A carrier spreads over the cell if its mean weight on the outer half of the atoms is over 60% of that on all. A charge that is only such a carrier isn't counted, and a method that doesn't hold a charge has no value for its levels. A defect that is positive at mid-gap acts as a donor, and one that is negative as an acceptor, while a neutral one may still be a deep trap. There two charges are given where a level lies within 0.1 eV, and a neutral defect's spread carrier counts as given up. The screening length is 2π times the in-plane polarisability. One-electron levels are Kohn–Sham eigenvalues above that method's valence band, aligned by the far atoms with no charge correction. They're among the ten bands on either side of the last filled one, less those that spread over the cell. Without spin or spin–orbit coupling each holds two electrons. HSE06's solid reservoirs have r²SCAN+rVV10's cells, which are scaled to its own minimum unless they hold layers, chains or molecules. In a limit that is rich in one of the host's elements, the monolayer sets the other's, and no further compound is considered. A method in which the monolayer is unstable against its elements has no such limits. Heights count from the bent sheet, and nearest atoms are in Å from the defect's middle, with z along the normal. Moments are Hirshfeld's. A small v is a vacancy.", "notes": ["The functionals differ over magnetic metals, and HSE06 suits them least, so formation energies from metallic Cr are less sure, though the levels don't rest on that. In HSE06, r²SCAN+rVV10 and rev-vdW-DF2 that metal has 3.2, 2.4 and 0.7 μB, and a cohesion of 2.8, 3.7 and 4.3 eV an atom.", "In HSE06 and r²SCAN+rVV10 neutral Cr_Mo–H_ad is metastable, since the same atoms are lower as another defect, which is described at the end. No barrier between them was calculated, and no other neutral value is of that form.", "Cr_Mo–H_ad(+1) has opposed moments in HSE06, which favours them, so it may be a broken-symmetry stand-in for the true spin state. Its largest moment is 2.9 μB there, and 2.3 in r²SCAN+rVV10.", "Cr_Mo–H_ad(+1) ended with other moments in rev-vdW-DF2 than it started with.", "Cr_Mo–H_ad(0) has opposed moments in HSE06, which favours them, so it may be a broken-symmetry stand-in for the true spin state. Its largest moment is 3.2 μB there, and 2.8 in r²SCAN+rVV10.", "Cr_Mo–H_ad(0) ended with other moments in rev-vdW-DF2 than it started with.", "Cr_Mo–H_ad(-1) has opposed moments in HSE06, which favours them, so it may be a broken-symmetry stand-in for the true spin state. Its largest moment is 3.2 μB there, and 2.9 in r²SCAN+rVV10.", "Cr_Mo–H_ad(-2) has opposed moments in HSE06, which favours them, so it may be a broken-symmetry stand-in for the true spin state. Its largest moment is 3.3 μB there, and 3.0 in r²SCAN+rVV10.", "At the charge +2, r²SCAN+rVV10 didn't hold a further hole at the defect.", "In HSE06 the charge +1 is stable over less than 0.15 eV, which is within the method's error.", "In the screened hybrid the charge -2 isn't listed as stable, since it's the lowest only at Fermi levels where the perfect sheet itself traps carriers, or within 0.05 eV of those.", "In HSE06 the charge -2 is stable over less than 0.15 eV, which is within the method's error."], "host_values": {"lattice_constants_Å": {"HSE06": [3.512], "r²SCAN+rVV10": [3.54], "rev-vdW-DF2": [3.538]}, "bonds_in_HSE06_Å": {"Mo–Te": [2.7]}, "band_gap_eV": {"HSE06": 1.57, "screened hybrid": 1.9, "r²SCAN+rVV10": 1.17, "rev-vdW-DF2": 1.11, "r²SCAN+rVV10 with spin–orbit coupling": 1.04, "G₀W₀ from r²SCAN, on HSE06's structure": 1.67}, "valence_band_from_the_vacuum_eV": {"HSE06": -5.22, "screened hybrid": -5.4, "r²SCAN+rVV10": -5.08, "rev-vdW-DF2": -5.08, "r²SCAN+rVV10 with spin–orbit coupling": -4.95}, "static_screening_length_in_r²SCAN+rVV10_Å": 67.6, "carriers_trapped_by_the_perfect_sheet": {"about": "In the same cells and methods, the sheet with no defect was searched for a pair of holes or of electrons that traps itself, from joined atoms and broken bonds, and in HSE06 for a single carrier, from a few distortions. A positive depth means that they are lower trapped than in the band, and a negative one that the state is metastable. No barrier to trapping was calculated, and none of this was checked against a measurement.", "states": [{"carriers": "an electron", "structure_in_HSE06": "No bond is made or broken. The largest moment is 0.78 μB, on Mo.", "transition": "(0/-1)", "below_the_conduction_band_eV": {"HSE06": -0.06, "screened hybrid": 0.02}}, {"carriers": "two electrons", "structure_in_HSE06": "No bond is made or broken. The largest moment is 0.80 μB, on Mo.", "transition": "(0/-2)", "below_the_conduction_band_eV": {"HSE06": -0.33, "screened hybrid": -0.24}}]}, "formation_energy_eV_per_formula_unit": {"HSE06": -1.0, "r²SCAN+rVV10": -0.66, "rev-vdW-DF2": -0.53}}, "formation_energy_when_neutral_eV": {"caution": "Some of these results are doubtful; see the notes after them.", "from bcc Cr, H₂ gas and bcc Mo": {"HSE06": 1.77, "r²SCAN+rVV10": 1.63, "rev-vdW-DF2": 1.84}, "on the two limits": "They are lower bounds, since a guest's own compounds with the host's elements may form first, which can raise them by several eV.", "Mo-rich, with Cr from bcc Cr and H from H₂ gas": {"HSE06": 1.77, "r²SCAN+rVV10": 1.63, "rev-vdW-DF2": 1.84}, "Te-rich, with Cr from bcc Cr and H from H₂ gas": {"HSE06": 0.77, "r²SCAN+rVV10": 0.97, "rev-vdW-DF2": 1.31}, "notes_on_the_results": {"caution": ["At the charge 0 the same atoms were 0.8 eV lower as another defect, in HSE06, which isn't counted."]}}, "energy_to_part_it_into_its_two_neutral_defects_eV": {"HSE06": 0.8, "r²SCAN+rVV10": 0.63, "rev-vdW-DF2": 0.4}, "charge_with_the_Fermi_level_at_mid_gap": {"HSE06": "0", "screened hybrid": "0", "r²SCAN+rVV10": "0", "rev-vdW-DF2": "0"}, "charges_stable_within_the_gap": {"HSE06": [1, 0, -1, -2], "screened hybrid": [1, 0, -1]}, "charge_transition_levels": [{"transition": "(+1/0)", "caution": "Some of these results are doubtful; see the notes after them.", "from_the_vacuum_eV": {"HSE06": -5.1, "screened hybrid": -4.98, "r²SCAN+rVV10": -4.95, "rev-vdW-DF2": -4.75, "r²SCAN+rVV10 with spin–orbit coupling": -4.93}, "above_the_valence_band_eV": {"HSE06": 0.12, "screened hybrid": 0.42, "r²SCAN+rVV10": 0.12, "rev-vdW-DF2": 0.33, "r²SCAN+rVV10 with spin–orbit coupling": 0.02}, "below_the_conduction_band_eV": {"HSE06": 1.45, "screened hybrid": 1.49, "r²SCAN+rVV10": 1.05, "rev-vdW-DF2": 0.78, "r²SCAN+rVV10 with spin–orbit coupling": 1.02}, "notes_on_the_results": {"caution": ["At the charge +1 the same atoms were 0.8 eV lower as another defect, in r²SCAN+rVV10's rough search, which isn't counted. At the charge 0 the same atoms were 0.8 eV lower as another defect, in HSE06, which isn't counted."]}}, {"transition": "(0/-1)", "caution": "Some of these results are doubtful; see the notes after them.", "from_the_vacuum_eV": {"HSE06": -4.22, "screened hybrid": -4.12, "r²SCAN+rVV10": -4.15, "rev-vdW-DF2": -4.07, "r²SCAN+rVV10 with spin–orbit coupling": -4.14}, "above_the_valence_band_eV": {"HSE06": 1.0, "screened hybrid": 1.28, "r²SCAN+rVV10": 0.92, "rev-vdW-DF2": 1.01, "r²SCAN+rVV10 with spin–orbit coupling": 0.81}, "below_the_conduction_band_eV": {"HSE06": 0.57, "screened hybrid": 0.63, "r²SCAN+rVV10": 0.25, "rev-vdW-DF2": 0.1, "r²SCAN+rVV10 with spin–orbit coupling": 0.23}, "notes_on_the_results": {"caution": ["At the charge 0 the same atoms were 0.8 eV lower as another defect, in HSE06, which isn't counted. At the charge -1 the same atoms were 0.7 eV lower as another defect, in r²SCAN+rVV10's rough search, which isn't counted."]}}, {"transition": "(-1/-2)", "caution": "Some of these results are doubtful; see the notes after them.", "from_the_vacuum_eV": {"HSE06": -3.67, "screened hybrid": -3.56, "r²SCAN+rVV10": -3.58, "rev-vdW-DF2": -3.43, "r²SCAN+rVV10 with spin–orbit coupling": -3.56}, "above_the_valence_band_eV": {"HSE06": 1.54, "screened hybrid": 1.84, "r²SCAN+rVV10": 1.5, "rev-vdW-DF2": 1.65, "r²SCAN+rVV10 with spin–orbit coupling": 1.39}, "below_the_conduction_band_eV": {"HSE06": 0.03, "screened hybrid": 0.06, "r²SCAN+rVV10": -0.33, "rev-vdW-DF2": -0.54, "r²SCAN+rVV10 with spin–orbit coupling": -0.35}, "notes_on_the_results": {"caution": ["In HSE06 and the screened hybrid the perfect sheet's own level for trapped electrons is deeper than this one or within 0.2 eV of it, so in this step the defect holds them little better, if at all. At the charge -1 the same atoms were 0.7 eV lower as another defect, in r²SCAN+rVV10's rough search, which isn't counted. At the charge -2 the same atoms were 0.4 eV lower as another defect, in r²SCAN+rVV10's rough search, though against the neutral state the counted one then gained most of that in the main cell."]}}], "agreement_of_the_methods": "HSE06, r²SCAN+rVV10 and rev-vdW-DF2 agree on the sign of the formation energy from the elements, and span 0.21 eV, or 11% of the largest. HSE06, screened hybrid, r²SCAN+rVV10 and rev-vdW-DF2 agree on its charge at mid-gap. From the vacuum, the 4 functionals' (+1/0) levels span 0.35 eV, or 22% of HSE06's gap. From the vacuum, the 4 functionals' (0/-1) levels span 0.15 eV, or 10% of HSE06's gap. From the vacuum, the 4 functionals' (-1/-2) levels span 0.24 eV, or 15% of HSE06's gap.", "states": [{"charge": 1, "method": "HSE06", "net_spin_μB": 0, "structure": "One Cr lies on a site of Mo, with 6 Te at 2.66, 2.68 (×3) and 2.70 (×2) Å. One H lies 0.03 Å beyond the sheet's outer plane of atoms, in line with a site of Mo along the normal, with 1 Mo at 1.73 Å. The Cr and the H are 4.02 Å apart.", "largest_moments_μB": ["Cr 2.90", "Mo -0.48", "Mo -0.40", "Mo -0.40", "Mo -0.39", "Mo -0.32", "Mo -0.28"], "Bader_charges_e": ["Cr +0.84", "H -0.21"], "one_electron_levels_in_the_gap_eV": {"HSE06": ["0.98: up, empty, 58% on Mo, 30% on Te, 10% on Cr", "1.17: up, empty, 61% on Mo, 30% on Te, 8% on Cr", "1.26: up, empty, 57% on Mo, 33% on Te, 10% on Cr", "1.26: down, empty, 75% on Mo, 23% on Te", "1.56: down, empty, 69% on Mo, 29% on Te"], "r²SCAN+rVV10 with spin–orbit coupling": ["0.53: empty", "0.71: empty", "0.83 (×2): empty"]}, "charge_correction_eV": 0.64, "nearest_atoms": ["Cr 1.79 0.07 0.04", "H -1.79 -0.07 1.87", "Mo -1.80 0.03 0.14", "Te -3.65 -1.06 1.88", "Te 0.15 -1.05 1.81", "Te -1.73 2.19 1.84", "Te 0.00 -0.98 -1.67", "Te 3.54 -0.98 -1.73", "Te 1.78 2.08 -1.73", "Te 1.81 2.10 1.80", "Te 3.58 -0.98 1.77", "Mo 0.02 3.15 0.04", "Mo 3.58 3.14 0.01", "Mo 5.36 0.05 0.00", "Mo 3.58 -3.06 0.01", "Mo 0.00 -3.09 0.05", "Mo -3.50 -3.02 0.05", "Mo -5.27 0.04 0.05", "Te -1.75 -4.06 1.85", "Mo -3.50 3.10 0.05", "Te -3.50 -0.98 -1.71", "Te -5.27 2.09 1.83", "Te -1.73 2.05 -1.70"], "next_states_found": [{"higher_by_eV": {"HSE06": 0.05}, "net_spin_μB": 0, "structure": "One Cr lies 0.15 Å sideways from a site of Mo, with 6 Te at 2.64, 2.67 (×4) and 2.75 Å and 2 Mo at 3.46 Å. One H lies 1.40 Å beyond the sheet's outer plane of atoms, in line with a site of Te along the normal, with 1 Te at 1.68 Å. Of the host's atoms, these have drawn together: Te–Te from 3.57 to 3.15 Å. The Cr and the H are 3.91 Å apart. Its moments are opposed (a broken-symmetry state), so this isn't a true gap between multiplets."}, {"higher_by_eV": {"HSE06": 0.18}, "net_spin_μB": 2, "structure": "One Cr lies 0.17 Å along the normal and 0.35 Å sideways from a site of Mo, with 6 Te at 2.61, 2.63, 2.67 (×2), 2.71 and 3.28 Å and 2 Mo at 3.25 and 3.28 Å. One H lies 1.32 Å beyond the sheet's outer plane of atoms, leaning from its nearest atom, with 1 Te at 1.69 Å. The Cr and the H are 4.96 Å apart. Its moments are opposed (a broken-symmetry state), so this isn't a true gap between multiplets."}]}, {"charge": 0, "method": "HSE06", "net_spin_μB": 1, "structure": "One Cr lies 0.16 Å along the normal and 0.35 Å sideways from a site of Mo, with 6 Te at 2.63 (×2), 2.67 (×2), 2.70 and 3.25 Å and 2 Mo at 3.28 Å. One H lies 1.30 Å beyond the sheet's outer plane of atoms, leaning from its nearest atom, with 1 Te at 1.70 Å. The Cr and the H are 4.94 Å apart.", "largest_moments_μB": ["Cr 3.19", "Mo -0.51", "Mo -0.51", "Mo -0.27", "Mo -0.26", "Mo -0.23", "Mo -0.23"], "Bader_charges_e": ["Cr +0.84", "H -0.24"], "one_electron_levels_in_the_gap_eV": {"HSE06": ["1.20 (×2): up, empty, 62% on Mo, 30% on Te, 8% on Cr", "1.40: down, empty, 79% on Mo, 20% on Te", "1.52: down, empty, 58% on Mo, 36% on Te"], "r²SCAN+rVV10 with spin–orbit coupling": ["0.74 (×2): empty"]}, "nearest_atoms": ["Cr 1.59 0.92 -0.15", "H -1.59 -0.92 3.15", "Te -0.57 -0.33 1.93", "Te -0.42 -0.24 -1.53", "Te 1.29 2.88 -1.87", "Te 3.14 -0.33 -1.87", "Te 1.31 2.79 1.74", "Te 3.07 -0.26 1.74", "Te -2.28 -3.39 1.88", "Te -4.07 -0.29 1.88", "Mo 3.07 3.85 -0.05", "Mo 4.87 0.73 -0.05", "Mo -0.53 -2.41 0.11", "Mo -2.35 0.74 0.11", "Mo -0.49 3.83 0.00", "Mo 3.07 -2.34 0.00", "Te 1.33 -3.33 1.84", "Te -2.22 2.81 1.84", "Te 4.81 2.78 -1.82", "Mo -3.98 -2.30 0.06", "Te 4.80 2.77 1.73"], "next_states_found": [{"higher_by_eV": {"HSE06": 0.16}, "net_spin_μB": 3, "structure": "One Cr lies 0.20 Å along the normal and 0.50 Å sideways from a site of Mo, with 5 Te at 2.59, 2.63, 2.65, 2.69 and 2.72 Å and 3 Mo at 3.13, 3.24 and 3.48 Å. From it, that site's other neighbours are 1 Te at 3.39 Å. One H lies 1.32 Å beyond the sheet's outer plane of atoms, leaning from its nearest atom, with 1 Te at 1.69 Å. The Cr and the H are 5.06 Å apart. Its moments are opposed (a broken-symmetry state), so this isn't a true gap between multiplets."}, {"higher_by_eV": {"HSE06": 0.26}, "net_spin_μB": 1, "structure": "One Cr lies 0.17 Å sideways from a site of Mo, with 6 Te at 2.66 (×2), 2.68 and 2.70 (×3) Å and 2 Mo at 3.43 and 3.48 Å. One H lies 0.03 Å beyond the sheet's outer plane of atoms, in line with a site of Mo along the normal, with 1 Mo at 1.71 Å. The Cr and the H are 4.30 Å apart. Its moments are opposed (a broken-symmetry state), so this isn't a true gap between multiplets."}]}, {"charge": -1, "method": "HSE06", "net_spin_μB": 2, "structure": "One Cr lies 0.18 Å along the normal and 0.49 Å sideways from a site of Mo, with 5 Te at 2.60, 2.64 (×2), 2.68 and 2.73 Å and 3 Mo at 3.17, 3.25 and 3.49 Å. From it, that site's other neighbours are 1 Te at 3.34 Å. One H lies 1.32 Å beyond the sheet's outer plane of atoms, leaning from its nearest atom, with 1 Te at 1.70 Å. The Cr and the H are 5.02 Å apart.", "largest_moments_μB": ["Cr 3.22", "Mo 0.78", "Mo -0.66", "Mo -0.52", "Mo -0.32", "Mo -0.25", "Mo -0.11"], "Bader_charges_e": ["Cr +0.85", "H -0.25"], "one_electron_levels_in_the_gap_eV": {"HSE06": ["0.31: up, filled, 61% on Mo, 33% on Te, 6% on Cr", "1.25: up, empty, 61% on Mo, 30% on Te, 9% on Cr", "0.30: down, filled, 63% on Mo, 34% on Te", "1.47: down, empty, 75% on Mo, 24% on Te"], "r²SCAN+rVV10 with spin–orbit coupling": ["0.24: filled", "0.35: filled", "0.81: empty"]}, "charge_correction_eV": 0.63, "nearest_atoms": ["Cr 1.64 0.90 -0.17", "H -1.64 -0.90 3.17", "Te -0.69 -0.30 1.90", "Te -0.51 -0.19 -1.45", "Te 3.09 -0.36 -1.92", "Te 3.02 -0.28 1.75", "Te 1.17 2.88 -1.86", "Te 1.19 2.77 1.71", "Te -2.39 -3.38 1.88", "Te -4.23 -0.31 1.91", "Mo 4.80 0.68 -0.06", "Mo 2.96 3.87 -0.06", "Mo 2.97 -2.33 0.00", "Mo -0.63 -2.40 0.12", "Mo -2.54 0.71 0.13", "Mo -0.61 3.91 -0.01", "Te 4.70 2.76 -1.81", "Te 1.23 -3.31 1.84", "Te 4.69 2.75 1.70", "Te -2.33 2.82 1.82"], "next_states_found": [{"higher_by_eV": {"HSE06": 0.15}, "net_spin_μB": 4, "structure": "One Cr lies 0.21 Å along the normal and 0.56 Å sideways from a site of Mo, with 5 Te at 2.60, 2.62, 2.64, 2.67 and 2.73 Å and 2 Mo at 3.12 and 3.15 Å. From it, that site's other neighbours are 1 Te at 3.44 Å. One H lies 1.35 Å beyond the sheet's outer plane of atoms, leaning from its nearest atom, with 1 Te at 1.69 Å. The Cr and the H are 5.11 Å apart. Its moments are opposed (a broken-symmetry state), so this isn't a true gap between multiplets."}, {"higher_by_eV": {"HSE06": 0.17}, "net_spin_μB": 0, "structure": "One Cr lies 0.18 Å along the normal and 0.45 Å sideways from a site of Mo, with 5 Te at 2.61, 2.65 (×2), 2.68 and 2.73 Å and 2 Mo at 3.19 and 3.27 Å. From it, that site's other neighbours are 1 Te at 3.36 Å. One H lies 1.33 Å beyond the sheet's outer plane of atoms, leaning from its nearest atom, with 1 Te at 1.70 Å. The Cr and the H are 5.04 Å apart. Its moments are opposed (a broken-symmetry state), so this isn't a true gap between multiplets."}]}, {"charge": -2, "method": "HSE06", "net_spin_μB": 3, "structure": "One Cr lies 0.19 Å along the normal and 0.58 Å sideways from a site of Mo, with 5 Te at 2.62 (×2), 2.65 (×2) and 2.74 Å and 2 Mo at 3.16 Å. From it, that site's other neighbours are 1 Te at 3.42 Å. One H lies 1.34 Å beyond the sheet's outer plane of atoms, leaning from its nearest atom, with 1 Te at 1.70 Å. The Cr and the H are 5.10 Å apart.", "largest_moments_μB": ["Cr 3.26", "Mo 0.77", "Mo 0.77", "Mo -0.67", "Mo -0.67", "Mo -0.16", "Mo -0.16"], "Bader_charges_e": ["Cr +0.87", "H -0.27"], "one_electron_levels_in_the_gap_eV": {"HSE06": ["0.20: up, filled, 60% on Mo, 34% on Te, 6% on Cr", "0.43: up, filled, 61% on Mo, 31% on Te, 8% on Cr", "0.22: down, filled, 63% on Mo, 33% on Te", "0.39: down, filled, 64% on Mo, 34% on Te"], "r²SCAN+rVV10 with spin–orbit coupling": ["0.21: filled", "0.32 (×2): filled", "0.44: filled"]}, "charge_correction_eV": 2.58, "nearest_atoms": ["Cr 1.65 0.95 -0.19", "H -1.65 -0.95 3.20", "Te -0.71 -0.41 1.88", "Te -0.49 -0.28 -1.39", "Te 1.14 2.86 -1.90", "Te 3.05 -0.44 -1.90", "Te 1.17 2.74 1.71", "Te 2.96 -0.36 1.71", "Te -2.47 -3.49 1.92", "Te -4.26 -0.40 1.92", "Mo 2.92 3.83 -0.07", "Mo 4.78 0.61 -0.07", "Mo -0.76 -2.53 0.13", "Mo -2.57 0.61 0.14", "Mo 3.03 -2.46 -0.02", "Mo -0.62 3.85 -0.02", "Te 4.66 2.69 -1.81", "Te 4.64 2.68 1.69", "Te 1.20 -3.39 1.80", "Te -2.34 2.74 1.80"], "next_states_found": [{"higher_by_eV": {"HSE06": 0.13}, "net_spin_μB": 5, "structure": "One Cr lies 0.20 Å along the normal and 0.61 Å sideways from a site of Mo, with 5 Te at 2.61, 2.63 (×2), 2.65 and 2.75 Å and 2 Mo at 3.08 and 3.17 Å. From it, that site's other neighbours are 1 Te at 3.48 Å. One H lies 1.36 Å beyond the sheet's outer plane of atoms, leaning from its nearest atom, with 1 Te at 1.70 Å. The Cr and the H are 5.14 Å apart. Its moments are opposed (a broken-symmetry state), so this isn't a true gap between multiplets."}, {"higher_by_eV": {"HSE06": 0.17}, "net_spin_μB": 1, "structure": "One Cr lies 0.20 Å along the normal and 0.56 Å sideways from a site of Mo, with 5 Te at 2.62 (×2), 2.66 (×2) and 2.74 Å and 2 Mo at 3.17 Å. From it, that site's other neighbours are 1 Te at 3.45 Å. One H lies 1.35 Å beyond the sheet's outer plane of atoms, leaning from its nearest atom, with 1 Te at 1.70 Å. The Cr and the H are 5.12 Å apart. Its moments are opposed (a broken-symmetry state), so this isn't a true gap between multiplets."}]}], "lowest_neutral_shapes_of_the_search": [{"method": "r²SCAN+rVV10, roughly, in the small cell", "above_the_lowest_eV": 0.0, "net_spin_μB": 1, "structure": "One Cr lies 0.15 Å along the normal and 0.27 Å sideways from a site of Mo, with 6 Te at 2.63 (×2), 2.67 (×3) and 3.16 Å and 2 Mo at 3.37 Å. One H lies 1.28 Å beyond the sheet's outer plane of atoms, leaning from its nearest atom, with 1 Te at 1.71 Å. The Cr and the H are 4.87 Å apart."}, {"method": "r²SCAN+rVV10, roughly, in the small cell", "above_the_lowest_eV": 0.2, "net_spin_μB": 1, "structure": "One Cr lies 0.14 Å sideways from a site of Mo, with 6 Te at 2.65 (×2), 2.67 (×2) and 2.70 (×2) Å and 2 Mo at 3.46 and 3.51 Å. One H lies 0.01 Å beyond the sheet's outer plane of atoms, in line with a site of Mo along the normal, with 1 Mo at 1.71 Å. The Cr and the H are 4.31 Å apart."}, {"method": "r²SCAN+rVV10, roughly, in the small cell", "above_the_lowest_eV": 0.2, "net_spin_μB": 1, "structure": "One Cr lies 0.24 Å sideways from a site of Mo, with 6 Te at 2.62 (×3), 2.69 (×2) and 2.75 Å and 3 Mo at 3.35, 3.42 and 3.51 Å. One H lies 1.38 Å beyond the sheet's outer plane of atoms, in line with a site of Te along the normal, with 1 Te at 1.69 Å. Of the host's atoms, these have drawn together: Te–Te from 3.59 to 3.12 Å. The Cr and the H are 3.89 Å apart."}, {"method": "r²SCAN+rVV10, roughly, in the small cell", "above_the_lowest_eV": 0.23, "net_spin_μB": 1, "structure": "One Cr lies 0.10 Å sideways from a site of Mo, with 6 Te at 2.62, 2.64 and 2.68 (×4) Å. One H lies 0.02 Å beyond the sheet's outer plane of atoms, in line with a site of Mo along the normal, with 1 Mo at 1.73 Å. The Cr and the H are 4.02 Å apart."}], "the_same_neutral_atoms_as_another_defect": {"lower_by_eV": {"HSE06": 0.79, "r²SCAN+rVV10": 0.87}, "method": "HSE06", "net_spin_μB": 1, "structure": "One Cr lies 0.20 Å sideways from a site of Mo, with 6 Te at 2.64 (×2) and 2.72 (×4) Å and 2 Mo at 3.42 Å. One H lies in the sheet's middle plane, bridging two atoms, with 2 Mo at 1.87 Å. The Cr and the H are 2.56 Å apart."}, "run_times": ["r²SCAN+rVV10 single point in our DFT code (36 atoms): 14 s on 4 vCPUs (AMD EPYC).", "r²SCAN+rVV10 rough relaxations of the search, up to eight in turn, in our DFT code, 23 runs (37 atoms): 57 to 1,723 s each on 4 vCPUs (AMD EPYC 9755).", "relaxations with a learned potential, and not DFT (37 atoms): 6 s on one shared H100.", "relaxations with the learned potential PET-MAD, and not DFT (37 atoms): 83 s on 16 vCPUs (AMD EPYC).", "r²SCAN+rVV10 single point in our DFT code, 6 runs (108 to 109 atoms): 46 to 328 s each on 16 vCPUs (AMD EPYC, AMD EPYC 9755, Intel Xeon 6975P-C).", "r²SCAN+rVV10 relaxation in our DFT code, 30 runs (109 atoms): 331 to 960 s each on 16 vCPUs (AMD EPYC 9755, Intel Xeon 6975P-C, Intel Xeon Platinum 8259CL, Intel Xeon Platinum 8488C).", "HSE06 single point in our DFT code (108 atoms): 408 s on 16 vCPUs (AMD EPYC).", "HSE06 relaxation in our DFT code, 29 runs (109 atoms): 27 to 58 s each on one H100.", "r²SCAN+rVV10 search for a lower electronic state in our DFT code, 5 runs (109 atoms): 812 to 2,143 s each on 16 vCPUs (AMD EPYC 9755, Intel Xeon 6975P-C).", "HSE06 search for a lower electronic state in our DFT code, 6 runs (109 atoms): 83 to 217 s each on one H100.", "screened hybrid single point in our DFT code (108 atoms): 43 s on one H200.", "screened hybrid single point with a search for a lower electronic state in our DFT code, 4 runs (109 atoms): 163 to 201 s each on one H100.", "rev-vdW-DF2 single point in our DFT code (108 atoms): 52 s on 16 vCPUs (AMD EPYC).", "rev-vdW-DF2 relaxation with a search for a lower electronic state in our DFT code, 4 runs (109 atoms): 552 to 798 s each on 16 vCPUs (AMD EPYC 9755, Intel Xeon 6975P-C, Intel Xeon Platinum 8488C).", "r²SCAN+rVV10 spin–orbit single point in our DFT code (108 atoms): 17 s on one H100.", "r²SCAN+rVV10 spin–orbit single point with a search for a lower electronic state in our DFT code, 4 runs (109 atoms): 63 to 80 s each on one H100."]}